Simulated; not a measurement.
{"formula": "Ag2UO2F4", "space_group": "C2/m", "property": "electric field gradients and quadrupole couplings", "method": {"name": "r²SCAN", "program": "dft", "known_error": "In our tests on 74 crystals, 83 quadrupole couplings of various elements lay typically 10% from the measured ones, and within 25% four times in five, though small ones can be far off."}, "notes": ["The gradients are for atoms at rest. Vzz is the tensor's principal value of largest size. A coupling is the size of eQVzz/h, for the isotope's tabulated quadrupole moment Q (Stone, IAEA, INDC(NDS)-0833, 2021). The gradients are calculated with harder PAW data than usual, which can change the gradients at elements other than U by about a tenth.", "Spin–orbit coupling is left out, which can move the gradients at and beside U. In our tests it moved some heavy elements' by next to nothing, and Bi's in Bi₂Se₃ by over half.", "The remaining notes are on the crystal's structure and ground state.", "Where empty 5f levels set the gap, that in r²SCAN can be far narrower than a hybrid functional's, and we haven't tested it against measurement.", "With spin–orbit coupling a gap in r²SCAN is usually too narrow, so it needn't be nearer the real one than the gap without."], "structure": {"cell": {"a": 9.833, "b": 6.408, "c": 4.077, "beta": 98.73}, "sites": [["Ag", "4i", 0.3596, 0, 0.645], ["U", "2a", 0, 0, 0], ["O", "4i", 0.1293, 0, 0.3715], ["F", "8j", 0.1067, 0.2813, 0.8444]], "relaxed_in": "r²SCAN", "starting_structure": "a calculated one from the Alexandria database"}, "values": {"sites": {"Ag": {"Vzz_1e21_V_per_m2": -5.54, "asymmetry": 0.03}, "U": {"Vzz_1e21_V_per_m2": -93.1, "asymmetry": 0.51, "Vzz_axis": "along b"}, "O": {"Vzz_1e21_V_per_m2": 2.59, "asymmetry": 0.69, "isotope": "17O", "quadrupole_coupling_size_MHz": 1.6, "highest_NQR_line_MHz": 0.446}, "F": {"Vzz_1e21_V_per_m2": 4.12, "asymmetry": 0.55}}}, "ground_state": {"method": "r²SCAN", "program": "dft", "energy_above_hull_meV_per_atom": 15, "magnetic_order": "none"}, "run_times": {"this_property": ["r²SCAN single point with electric field gradients (9 atoms, 320 k-points, 800 eV cutoff): 68 s on 4 vCPUs (Intel Xeon)."]}}